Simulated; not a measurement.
{"formula": "C8H12N8O5", "space_group": "P-1", "property": "effective masses", "method": {"name": "r²SCAN+rVV10 without spin–orbit coupling or phonons, as the bare bands' conductivity masses, averaged over each edge's carriers at 300 K", "program": "The DFT code and BoltzTraP2 26.3.1"}, "notes": ["A carrier's mass is the harmonic mean over directions.", "The distance to the next band is the least at one k-point, among the states within 0.1 eV of the edge.", "A density-of-states mass gives the effective density of states at 300 K, and can lie under the conductivity mass where a band isn't parabolic.", "Coordinates of k are in the reciprocal axes of the conventional cell.", "The remaining notes are on the crystal's structure and ground state.", "In a crystal of molecules, the gap in r²SCAN+rVV10 was typically 35 to 45% narrower than by G₀W₀ in our tests."], "structure": {"cell": {"a": 7.992, "b": 8.152, "c": 9.688, "alpha": 112.22, "beta": 99.64, "gamma": 97.64}, "sites": [["C", "2i", 0.0694, 0.195, 0.234], ["C", "2i", 0.1464, 0.8411, 0.4247], ["C", "2i", 0.2067, 0.7038, 0.0264], ["C", "2i", 0.2265, 0.8503, 0.2966], ["C", "2i", 0.2361, 0.4585, 0.4431], ["C", "2i", 0.2907, 0.3782, 0.2075], ["C", "2i", 0.3609, 0.9844, 0.3179], ["C", "2i", 0.4215, 0.9859, 0.1874], ["H", "2i", 0.0443, 0.2781, 0.4636], ["H", "2i", 0.0505, 0.6155, 0.1446], ["H", "2i", 0.0966, 0.0392, 0.9274], ["H", "2i", 0.1322, 0.9598, 0.7398], ["H", "2i", 0.1879, 0.5317, 0.6558], ["H", "2i", 0.2189, 0.3249, 0.7688], ["H", "2i", 0.3072, 0.1687, 0.6975], ["H", "2i", 0.3526, 0.6825, 0.642], ["H", "2i", 0.3572, 0.3359, 0.0036], ["H", "2i", 0.3811, 0.8457, 0.9546], ["H", "2i", 0.4202, 0.0912, 0.4302], ["H", "2i", 0.4854, 0.5257, 0.1653], ["O", "2i", 0.0088, 0.7218, 0.3827], ["O", "2i", 0.1416, 0.579, 0.8994], ["O", "2i", 0.2203, 0.9483, 0.5591], ["O", "2i", 0.3241, 0.2817, 0.7883], ["O", "2i", 0.4616, 0.8954, 0.8093], ["N", "2i", 0.0627, 0.9462, 0.8154], ["N", "2i", 0.1069, 0.3066, 0.3855], ["N", "2i", 0.1512, 0.7155, 0.1552], ["N", "2i", 0.162, 0.2258, 0.1413], ["N", "2i", 0.2608, 0.5647, 0.5905], ["N", "2i", 0.3303, 0.4987, 0.3557], ["N", "2i", 0.34, 0.8423, 0.049], ["N", "2i", 0.3862, 0.4138, 0.1184]], "relaxed_in": "r²SCAN+rVV10", "starting_structure": "a measured one from the Crystallography Open Database"}, "values": {"electron_mass_mₑ": 8.2, "electron_masses_by_direction_mₑ": {"at 9° from [11−1]": 5.3, "at 24° from [111]": 8.2, "at 26° from the normal to the ac plane": 17}, "electron_density_of_states_mass_mₑ": 5.8, "effective_density_of_conduction_states_at_300_K_per_cm3": 3.5e+20, "conduction_bottom_at": "zone-boundary point k = (0.5, 0, −0.5)", "distance_to_the_next_conduction_band_eV": 0.04, "hole_mass_mₑ": 11, "hole_masses_by_direction_mₑ": {"at 17° from [111]": 6.0, "at 10° from [1−1−1]": 16, "at 18° from [01−1]": 22}, "hole_density_of_states_mass_mₑ": 9.9, "effective_density_of_valence_states_at_300_K_per_cm3": 7.8e+20, "valence_top_at": "zone-boundary point k = (0, 0, 0.5)", "distance_to_the_next_valence_band_eV": 0.0}, "ground_state": {"method": "r²SCAN+rVV10", "program": "dft", "energy_above_hull_meV_per_atom": 53, "magnetic_order": "none"}, "notes_on_the_results": {"on_the_method": {"known_error": "We have no test on crystals of molecules or on bands as narrow as its electrons' and holes', whose masses depend strongly on the functional, and whose real carriers often hop as small polarons."}}, "run_times": {"this_property": ["r²SCAN+rVV10 single point with band energies, 4 runs (66 atoms, 18 k-points): from 29 s (bands at 58 k-points) to 2.4 min (bands at 320 k-points) on 16 vCPUs (Intel Xeon), summing to 5.4 min.", "BoltzTraP2, band interpolation and Boltzmann transport (66 atoms, 9 bands, 318 irreducible k-points): 5 s on 4 vCPUs (AMD EPYC).", "Together these used 87 vCPU-minutes."]}}